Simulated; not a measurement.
{"formula": "NiIrO4", "space_group": "Cmmm", "property": "effective masses", "method": {"name": "HSE06 without spin–orbit coupling or phonons, as the bare bands' conductivity masses, averaged over each edge's carriers at 300 K", "program": "dft"}, "notes": ["The masses are averaged over any magnetic domains, with the moments held in their order, which a real crystal may have lost at 300 K.", "Holes at 300 K, from the DFT code's levels in HSE06, without spin–orbit coupling, which isn't set up here for magnets. The sums are on a k-mesh of 3,360 points, which is filled where there are carriers. HSE06's levels were found at 103 distinct points, and give a gap of 0.74 eV.", "Spin–orbit coupling on its heavy atoms can change the masses markedly.", "The remaining notes are on the crystal's structure and ground state.", "r²SCAN+U can choose the wrong magnetic order, or give one to a crystal that really has none."], "caution": "Some of these results are doubtful; see the notes after them.", "values": {"electron_mass_mₑ": 1.1, "electron_mass_in_the_lightest_direction_mₑ": 0.52, "electron_mass_in_the_heaviest_direction_mₑ": 9.0, "electron_density_of_states_mass_mₑ": 2.2, "effective_density_of_conduction_states_at_300_K_per_cm3": 8.1e+19, "hole_mass_mₑ": 1.3, "hole_mass_in_the_lightest_direction_mₑ": 0.96, "hole_mass_in_the_heaviest_direction_mₑ": 1.7, "hole_density_of_states_mass_mₑ": 1.2, "effective_density_of_valence_states_at_300_K_per_cm3": 3.4e+19}, "structure": {"cell": {"a": 6.235, "b": 6.466, "c": 3.083}, "sites": [["Ni", "2a", 0, 0, 0], ["Ir", "2c", 0.5, 0, 0.5], ["O", "4h", 0.2052, 0, 0.5], ["O", "4i", 0, 0.3093, 0]], "relaxed_in": "r²SCAN+U (U = 2.4 eV on Ni)", "starting_structure": "a calculated one, made by putting other elements into a structure from the Materials Project or the Crystallography Open Database and relaxing it with the learned potential PET-OMat"}, "ground_state": {"method": "r²SCAN+U", "program": "dft", "energy_above_hull_meV_per_atom": 0, "magnetic_order": "antiferromagnetic"}, "notes_on_the_results": {"notes": ["Electrons at 300 K, from the DFT code's levels in HSE06, without spin–orbit coupling, which isn't set up here for magnets. The sums are on a k-mesh of 8,400 points, which is filled where there are carriers. HSE06's levels were found at 370 distinct points, and give a gap of 0.74 eV.", "Over all their valleys, the conductivity mass is 0.52 mₑ along a, 1.24 along c and 8.95 along b, with a harmonic mean of 1.06. The density-of-states mass is 2.19 mₑ, and so the complexity factor is 3.0, which is that mass over the conductivity mass's harmonic mean in all three directions, both unrounded, to the power 3/2. Among the calculated states within 0.1 eV of the edge and the valleys within 0.2 eV, the next band of its spin lies at least 0.06 eV higher at the same wavevector.", "HSE06 can misplace one valley against another by 0.1 eV. The assured values, the least that are left with any one moved that far, though none beyond 0.2 eV is moved towards the edge, are 1.23 mₑ for the density-of-states mass and 1.4 for the complexity factor. With such a move either way, of the farther valleys too, or with none, the conductivity mass is estimated at 0.15 to 0.99 mₑ in whichever direction is then lightest, and 8.05 to 22.0 in the heaviest.", "The magnetic cell is twice as large as the crystal's primitive cell. That folds the bands, so the next band can be the same one, brought from another wavevector.", "Over all their valleys, the conductivity mass is 0.96 mₑ along c, 1.33 along b and 1.71 along a, with a harmonic mean of 1.26. The density-of-states mass is 1.23 mₑ, and so the complexity factor is 1.0, which is that mass over the conductivity mass's harmonic mean in all three directions, both unrounded, to the power 3/2. Among the calculated states within 0.1 eV of the edge, the next band of its spin lies at least 0.71 eV lower at the same wavevector.", "HSE06 can hold up moments and open a false gap in a compound of a 4d or 5d metal that is really a metal, as many ruthenates and molybdates are.", "The remaining notes are on the crystal's structure and ground state.", "The crystal comes out as a metal with its U, which suits insulators: a U favours moments, and an order of charges or orbitals that would open a gap can be missed.", "Spin–orbit coupling takes the ground state's density of states at the Fermi level from 0.25 to 0.13 per eV per atom."], "on_the_method": {"known_error": "We have no test on magnets or on so narrow a gap, and in our tests on 15 crystals without moments and with gaps over 1 eV, HSE06's electron masses were typically 10% from the measured ones, while holes' are less sure."}}, "run_times": {"this_property": ["HSE06 single point with band energies, 54 runs (12 atoms, 108 k-points, spin-polarised): from 2.5 min (bands at 6 k-points) to 6.6 min (bands at 8 k-points) on 16 vCPUs, summing to 3.5 h.", "PBEsol+U single point, 6 runs (12 atoms, 45 k-points, spin-polarised): 6 to 15 s each on 4 vCPUs (Intel Xeon), summing to 57 s.", "PBEsol+U search for the lowest filling of the orbitals (12 atoms, 45 k-points, spin-polarised, light settings): 59 s on 4 vCPUs (Intel Xeon).", "Together these used 56 vCPU-hours."]}}